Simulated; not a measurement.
{"formula": "NaBePO4", "space_group": "P2_1/c", "property": "relaxed structure and ground state", "method": {"name": "r²SCAN+rVV10", "program": "dft", "in_general": "The crystal is relaxed with density functional theory in a plane-wave PAW code, using r²SCAN+rVV10, with spin. That is r²SCAN, a meta-GGA functional, with the nonlocal rVV10 term for dispersion forces. DFT starts from a learned potential's guess (PET-MAD or PET-OMat) where that lies near the starting structure, and from the starting structure too where the guess goes far. A few collinear magnetic orders are tried wherever a moment survives, and the relaxation keeps the starting symmetry unless such an order lowers it. All this is at 0 K, for perfectly ordered crystals, without zero-point energy, spin–orbit coupling or a Hubbard U."}, "structure": {"cell": {"a": 8.082, "b": 7.742, "c": 16.251, "beta": 119.78}, "sites": [["Na", "4e", 0.0032, 0.0043, 0.2496], ["Na", "4e", 0.2975, 0.0358, 0.0683], ["Na", "4e", 0.3561, 0.0325, 0.5891], ["Be", "4e", 0.0187, 0.1672, 0.4197], ["Be", "4e", 0.3187, 0.1664, 0.2402], ["Be", "4e", 0.3425, 0.6665, 0.4089], ["P", "4e", 0.0268, 0.7109, 0.9186], ["P", "4e", 0.3161, 0.7162, 0.7365], ["P", "4e", 0.3404, 0.2133, 0.9083], ["O", "4e", 0.0718, 0.2479, 0.5228], ["O", "4e", 0.1071, 0.5267, 0.9369], ["O", "4e", 0.1181, 0.2307, 0.6873], ["O", "4e", 0.1261, 0.2233, 0.8751], ["O", "4e", 0.1931, 0.6622, 0.448], ["O", "4e", 0.2093, 0.6593, 0.1525], ["O", "4e", 0.2459, 0.735, 0.8084], ["O", "4e", 0.2726, 0.5305, 0.6982], ["O", "4e", 0.387, 0.0303, 0.8897], ["O", "4e", 0.3925, 0.1585, 0.3526], ["O", "4e", 0.4545, 0.245, 0.5152], ["O", "4e", 0.4684, 0.249, 0.2124]], "relaxed_in": "r²SCAN+rVV10", "starting_structure": "a measured one from the Crystallography Open Database", "before_relaxation": {"space_group": "P2_1/c", "cell": {"a": 8.178, "b": 7.818, "c": 16.312, "beta": 120.09}, "sites": [["Na", "4e", 0.0022, 0.0046, 0.2499], ["Na", "4e", 0.2945, 0.0305, 0.0682], ["Na", "4e", 0.3573, 0.0288, 0.5881], ["Be", "4e", 0.0199, 0.1693, 0.419], ["Be", "4e", 0.3191, 0.1699, 0.2411], ["Be", "4e", 0.3419, 0.671, 0.409], ["P", "4e", 0.0256, 0.7098, 0.9187], ["P", "4e", 0.3178, 0.7142, 0.7372], ["P", "4e", 0.3395, 0.2113, 0.9084], ["O", "4e", 0.0699, 0.248, 0.5223], ["O", "4e", 0.1021, 0.5276, 0.9358], ["O", "4e", 0.1193, 0.2314, 0.6855], ["O", "4e", 0.1279, 0.223, 0.8762], ["O", "4e", 0.1922, 0.6674, 0.4473], ["O", "4e", 0.2092, 0.6652, 0.1542], ["O", "4e", 0.2505, 0.7322, 0.8094], ["O", "4e", 0.2775, 0.5298, 0.7006], ["O", "4e", 0.3836, 0.0299, 0.8904], ["O", "4e", 0.3921, 0.1645, 0.353], ["O", "4e", 0.4534, 0.2466, 0.5134], ["O", "4e", 0.4707, 0.2499, 0.2137]]}}, "values": {"volume_Å3_per_atom": 10.51, "density_g_per_cm3": 2.87, "formation_energy_eV_per_atom": -2.709, "cohesive_energy_eV_per_atom": 5.56, "band_gap_eV": 6.54, "least_direct_gap_eV": 6.54, "magnetic_order": "none"}, "measured": ["The calculation began from the structure of COD 9009570 (Tschermaks Mineralogische und Petrographische Mitteilungen 20 1 1973)."], "notes_on_the_results": {"notes": ["Relaxed NaBePO₄: space group P2_1/c, 84 atoms in the primitive cell, 10.51 Å³ per atom, 2.87 g/cm³", "Neighbours: Na1 has 12 O at 2.49 to 3.10 Å and 3 Be (1 at 2.91 and 2 at 2.98 Å) [distorted NaO₁₂ icosahedron]. Na2 and Na3 have 6 O at 2.28 to 2.63 Å [more O from 3.09 Å]. Be1, Be2 and Be3 have 4 O at 1.61 to 1.64 Å [BeO₄ tetrahedron, angles 106 to 115°]. P1, P2 and P3 have 4 O at 1.53 to 1.54 Å. O1, O2, O8 and O9 have 1 P at 1.53 to 1.54 Å, 1 Be at 1.63 to 1.64 Å and 2 Na (1 at 2.28 to 2.35 and 1 at 2.60 to 2.84 Å). O3, O4, O7, O11 and O12 have 1 P at 1.54 Å, 1 Be at 1.61 to 1.63 Å and 2 Na at 2.39 to 2.75 Å. O5, O6 and O10 have 1 P at 1.54 Å, 1 Be at 1.62 Å and 2 Na (1 at 2.29 to 2.43 and 1 at 2.98 to 3.10 Å). The shortest Na–Be distance is 2.89 Å, Na–P 3.10 Å, Na–Na 3.37 Å and Be–Be 3.79 Å.", "Formation energy: −2.709 eV per atom, from bcc Na (space group Im-3m), hcp Be (space group P6_3/mmc), black P (space group Cmce; measured enthalpies usually start from red P or else from white P, which lies higher) and O₂ molecules.", "Magnetism: no moments survive from a start with parallel spins.", "Band gap (r²SCAN+rVV10): 6.54 eV, direct, at Γ."]}, "run_times": {"this_calculation": ["The learned potential PET-MAD, first guess at the structure, which DFT may not use (84 atoms): 14 s on 4 vCPUs (Intel Xeon).", "r²SCAN+rVV10 single point, 2 runs (84 atoms): 17 s (12 k-points, spin-polarised) and 20 s (48 k-points) on 16 vCPUs (AMD EPYC).", "r²SCAN+rVV10 relaxation (84 atoms, 12 k-points, 6 steps): 42 s on 16 vCPUs (Intel Xeon).", "r²SCAN+rVV10 single point with band energies, 2 runs (84 atoms, 12 k-points): 13 s (bands at 5 k-points) and 23 s (bands at 26 k-points) on 16 vCPUs (AMD EPYC).", "Together these used 32 vCPU-minutes."]}}